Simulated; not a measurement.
{"material": "amorphous La₀.₆Sc₀.₄O₁.₅ on AlGaAs₂", "family": "amorphous insulators on silicon, germanium and other cubic channels", "design": {"channel": "AlGaAs2", "host": "La", "guest": "Sc", "share": 0.4, "nitrogen": 0}, "what": "one periodic stack of amorphous La₀.₆Sc₀.₄O₁.₅ and AlGaAs₂(001), with two interfaces", "formula": "Al24Ga24La30Sc20As40O87", "method": "A stack is periodic, with two abrupt interfaces on AlGaAs₂(001), and has no native oxide, interlayer, hydrogen or fixed charge. Both of the channel's faces end in Al and Ga. The insulator has just enough extra anions to take the electrons of the faces' cut bonds. The channel is an unstrained, ordered cell of eight atoms, and not a random alloy. The insulator was melted and quenched between the faces by the learned potential PET-MAD, with every mass set to 25 u, under restraints that keep the channel whole, its back bonds free of anions, the anions apart and the film unpolarised. Then r²SCAN relaxed it for up to about eight steps at one k-point, with the channel's inner planes held, and lined up the two sides by the potentials at their atoms. The insulator's edges are medians over 6 cells of the glass alone, which PET-MAD quenched and r²SCAN relaxed. They are from PBE0 with 1/ε∞ of exact exchange, in one snapshot of PET-MAD's zero-point and 300 K vibrations. The channel's edges are HSE06's at r²SCAN's lattice, with the valence edge raised as spin–orbit coupling raises r²SCAN's. The code is our DFT code, but for the channel's lattice and spin–orbit shift and the glass's ε∞, which are VASP's.", "check_against_measurements": {"summary": "This method failed its check, against internal photoemission from one group on 12 channels and photoemission from seven groups on silicon. Between channels, a change in the insulator's conduction edge over the channel's valence edge was 0.68 eV off (root mean square), where 0.5 was allowed and predicting no change gives 0.70. A change of insulator was 0.69 eV off for electrons, against 0.64, and 0.87 for holes, against 0.92. Without silica, both were about twice as far off as predicting no change. Against internal photoemission, the conduction edges of insulators other than silica lay 0.5 eV too low on silicon, on average, and 0.5 eV too high on germanium. Barriers for holes were 0.7 eV too high on average, and Al₂O₃'s and HfO₂'s on silicon 0.9 to 2.3 eV too high. Nine of the alloy channels weren't compared, SiGe among them. The channel's gap, which the barrier for electrons subtracts, is unchecked, as are the density, the permittivity and the bonds.", "properties": {}}, "caveats": ["The potential feels no long-range field, and it sets where the ions near the interface end up, and so the interface's dipole. Melting eight pairs again in r²SCAN moved their mean barriers by up to 0.7 eV, and the standard errors leave that out.", "A stack has a gap if r²SCAN gives it over 0.3 eV at its one k-point. The others are averaged in, and the mean is unsound if they are the majority.", "By our own rule, a cell is partly crystallised if its cations' strongest Bragg peak is over half a perfect crystal's. Glassy ones have 0.15 to 0.4 of it, and some lie between.", "The hybrid's gaps of these glasses can miss those of real films by about 2 eV either way. Silica's is 9.9 eV against a measured 8.9 (Afanas'ev and Stesmans, 2000)."], "this_stack": {"electron_barrier_ev": 1.158, "hole_barrier_ev": 2.479, "r2scan_gap_at_one_k_point_ev": 2.085}, "mean_of_all_stacks": {"electron_barrier_ev": 1.261, "hole_barrier_ev": 2.376, "percent_with_a_gap": 100.0}, "partly_crystallised": false, "strongest_bragg_peak_of_the_cations": 0.29, "mean_atom_of_the_channel_faces": {"bonds_to_insulator_anions": 2.0, "bonds_to_insulator_cations": 0.062, "bonds_along_the_face": 0.0, "share_with_under_four_bonds": 0.0}, "largest_force_left_ev_angstrom": 0.242, "quench_ps": 13.8, "structure_from_learned_potential": {"lattice_angstrom": [[11.347, 0.0, 0.0], [0.0, 11.347, 0.0], [0.0, 0.0, 33.248]], "sites_fractional": [["Al", 0.0306, 0.0241, 0.4352], ["Ga", 0.25, 0.2112, 0.4254], ["Al", 0.0123, 0.5133, 0.423], ["Ga", 0.21, 0.7324, 0.4292], ["Al", 0.5331, 0.024, 0.4235], ["Ga", 0.7389, 0.2481, 0.4121], ["Al", 0.5005, 0.5349, 0.4298], ["Ga", 0.7384, 0.7074, 0.4297], ["As", 0.1344, 0.3684, 0.3876], ["As", 0.3805, 0.1111, 0.3809], ["As", 0.1111, 0.8768, 0.3863], ["As", 0.3657, 0.6377, 0.3852], ["As", 0.6072, 0.3892, 0.3829], ["As", 0.8918, 0.124, 0.3851], ["As", 0.6293, 0.8599, 0.3886], ["As", 0.8727, 0.6176, 0.3808], ["Al", 0.0053, 0.2526, 0.3417], ["Ga", 0.2443, 0.9903, 0.3415], ["Al", 0.9964, 0.751, 0.3411], ["Ga", 0.2518, 0.4997, 0.3426], ["Al", 0.4975, 0.2503, 0.3405], ["Ga", 0.7548, 0.997, 0.3442], ["Al", 0.4986, 0.7514, 0.3421], ["Ga", 0.7449, 0.4966, 0.3396], ["As", 0.1246, 0.125, 0.2986], ["As", 0.3754, 0.375, 0.2986], ["As", 0.1246, 0.625, 0.2986], ["As", 0.3754, 0.875, 0.2986], ["As", 0.6246, 0.125, 0.2986], ["As", 0.8754, 0.375, 0.2986], ["As", 0.6246, 0.625, 0.2986], ["As", 0.8754, 0.875, 0.2986], ["Al", 0.0, 0.0, 0.256], ["Ga", 0.25, 0.25, 0.256], ["Al", 0.0, 0.5, 0.256], ["Ga", 0.25, 0.75, 0.256], ["Al", 0.5, 0.0, 0.256], ["Ga", 0.75, 0.25, 0.256], ["Al", 0.5, 0.5, 0.256], ["Ga", 0.75, 0.75, 0.256], ["As", 0.1246, 0.375, 0.2133], ["As", 0.3754, 0.125, 0.2133], ["As", 0.1246, 0.875, 0.2133], ["As", 0.3754, 0.625, 0.2133], ["As", 0.6246, 0.375, 0.2133], ["As", 0.8754, 0.125, 0.2133], ["As", 0.6246, 0.875, 0.2133], ["As", 0.8754, 0.625, 0.2133], ["Al", 0.0, 0.25, 0.1706], ["Ga", 0.25, 0.0, 0.1706], ["Al", 0.0, 0.75, 0.1706], ["Ga", 0.25, 0.5, 0.1706], ["Al", 0.5, 0.25, 0.1706], ["Ga", 0.75, 0.0, 0.1706], ["Al", 0.5, 0.75, 0.1706], ["Ga", 0.75, 0.5, 0.1706], ["As", 0.1246, 0.125, 0.128], ["As", 0.3754, 0.375, 0.128], ["As", 0.1246, 0.625, 0.128], ["As", 0.3754, 0.875, 0.128], ["As", 0.6246, 0.125, 0.128], ["As", 0.8754, 0.375, 0.128], ["As", 0.6246, 0.625, 0.128], ["As", 0.8754, 0.875, 0.128], ["Al", 0.9998, 0.9965, 0.0839], ["Ga", 0.2521, 0.2523, 0.0868], ["Al", 0.9967, 0.5015, 0.0845], ["Ga", 0.2506, 0.7526, 0.0849], ["Al", 0.5034, 0.995, 0.0862], ["Ga", 0.7512, 0.2524, 0.0829], ["Al", 0.5022, 0.5002, 0.0838], ["Ga", 0.7538, 0.7481, 0.0844], ["As", 0.1329, 0.3818, 0.0442], ["As", 0.3851, 0.1294, 0.0465], ["As", 0.1231, 0.8687, 0.0398], ["As", 0.3875, 0.6387, 0.0415], ["As", 0.6335, 0.3882, 0.0379], ["As", 0.8766, 0.1212, 0.04], ["As", 0.6254, 0.8705, 0.0413], ["As", 0.8748, 0.625, 0.0389], ["Al", 0.0332, 0.2301, 0.0047], ["Ga", 0.243, 0.0209, 0.0079], ["Al", 0.0152, 0.7239, 0.9938], ["Ga", 0.2457, 0.5285, 0.0042], ["Al", 0.524, 0.238, 0.0028], ["Ga", 0.7305, 0.0097, 0.9987], ["Al", 0.5315, 0.7348, 0.9931], ["Ga", 0.7406, 0.5293, 0.9889], ["O", 0.3744, 0.6933, 0.8839], ["O", 0.3713, 0.3739, 0.8058], ["O", 0.4697, 0.552, 0.6474], ["La", 0.9684, 0.4495, 0.8267], ["La", 0.1027, 0.9582, 0.6416], ["O", 0.6161, 0.6246, 0.9692], ["O", 0.0759, 0.5335, 0.5414], ["O", 0.9804, 0.2464, 0.7504], ["O", 0.5166, 0.4679, 0.8894], ["O", 0.1626, 0.8974, 0.8907], ["Sc", 0.0645, 0.9324, 0.8409], ["La", 0.3891, 0.1507, 0.5228], ["O", 0.103, 0.6166, 0.4495], ["O", 0.4011, 0.5076, 0.4694], ["Sc", 0.1044, 0.6649, 0.5841], ["La", 0.9885, 0.7308, 0.7676], ["Sc", 0.3538, 0.4546, 0.6135], ["O", 0.9953, 0.3053, 0.5934], ["Sc", 0.6781, 0.1271, 0.4896], ["O", 0.8322, 0.7439, 0.4739], ["O", 0.762, 0.4414, 0.6082], ["O", 0.7468, 0.8212, 0.5589], ["O", 0.9418, 0.0935, 0.9138], ["O", 0.3522, 0.9545, 0.534], ["Sc", 0.6701, 0.3091, 0.573], ["Sc", 0.2224, 0.4467, 0.774], ["La", 0.2106, 0.4063, 0.5021], ["O", 0.9684, 0.0328, 0.7993], ["O", 0.208, 0.2416, 0.543], ["O", 0.9685, 0.6067, 0.616], ["Sc", 0.8231, 0.9798, 0.8989], ["Sc", 0.4769, 0.5229, 0.5216], ["Sc", 0.9748, 0.6301, 0.4991], ["O", 0.7882, 0.1755, 0.6015], ["Sc", 0.7805, 0.429, 0.495], ["La", 0.5805, 0.4211, 0.8192], ["O", 0.9555, 0.7764, 0.95], ["La", 0.8727, 0.6783, 0.8985], ["O", 0.5018, 0.795, 0.6962], ["O", 0.3041, 0.6048, 0.7581], ["O", 0.7908, 0.7812, 0.7381], ["La", 0.7893, 0.1395, 0.8024], ["O", 0.1363, 0.1293, 0.9878], ["O", 0.716, 0.0862, 0.8663], ["Sc", 0.8648, 0.8713, 0.5132], ["O", 0.1748, 0.1061, 0.7321], ["O", 0.2482, 0.0718, 0.6142], ["Sc", 0.0924, 0.1504, 0.7862], ["O", 0.1429, 0.3181, 0.8089], ["O", 0.6247, 0.1322, 0.9859], ["O", 0.1311, 0.6276, 0.9783], ["O", 0.1773, 0.8242, 0.5945], ["O", 0.3003, 0.4823, 0.9536], ["O", 0.6633, 0.7119, 0.8767], ["O", 0.2306, 0.5865, 0.6217], ["La", 0.1494, 0.0988, 0.9162], ["O", 0.153, 0.1005, 0.8437], ["O", 0.1444, 0.1144, 0.4505], ["O", 0.7722, 0.2781, 0.6877], ["La", 0.3288, 0.7198, 0.8183], ["La", 0.4283, 0.2515, 0.7479], ["O", 0.4538, 0.2505, 0.9564], ["Sc", 0.1516, 0.2161, 0.5992], ["O", 0.7851, 0.3615, 0.8022], ["La", 0.6939, 0.9845, 0.5952], ["O", 0.5789, 0.2166, 0.797], ["O", 0.6476, 0.1205, 0.4275], ["O", 0.9962, 0.3885, 0.6799], ["La", 0.4475, 0.8234, 0.4964], ["O", 0.9314, 0.4739, 0.4657], ["La", 0.4142, 0.1353, 0.6423], ["O", 0.7626, 0.8974, 0.654], ["O", 0.1512, 0.8303, 0.7992], ["O", 0.5066, 0.9625, 0.621], ["O", 0.3014, 0.9812, 0.9563], ["O", 0.5067, 0.6812, 0.5458], ["O", 0.3457, 0.1184, 0.7928], ["O", 0.3311, 0.265, 0.4702], ["La", 0.512, 0.0409, 0.8257], ["O", 0.4638, 0.0756, 0.709], ["O", 0.62, 0.6101, 0.4528], ["Sc", 0.3937, 0.3731, 0.9206], ["La", 0.3872, 0.793, 0.634], ["Sc", 0.5343, 0.6458, 0.9083], ["La", 0.2575, 0.7797, 0.9341], ["La", 0.1261, 0.5423, 0.6825], ["O", 0.4352, 0.8667, 0.7919], ["O", 0.6299, 0.4512, 0.5344], ["O", 0.6767, 0.976, 0.7809], ["O", 0.5287, 0.2983, 0.6135], ["O", 0.2425, 0.3096, 0.8953], ["O", 0.5899, 0.184, 0.5373], ["Sc", 0.9255, 0.4611, 0.5772], ["La", 0.0963, 0.444, 0.9266], ["O", 0.555, 0.6191, 0.7946], ["O", 0.0332, 0.0569, 0.5741], ["O", 0.7493, 0.2784, 0.4672], ["O", 0.9522, 0.3385, 0.8821], ["O", 0.2671, 0.8895, 0.6753], ["Sc", 0.1012, 0.2484, 0.7048], ["La", 0.8374, 0.71, 0.6721], ["O", 0.8616, 0.6369, 0.8137], ["O", 0.5487, 0.4121, 0.7339], ["O", 0.0245, 0.7146, 0.6979], ["O", 0.0078, 0.7727, 0.5349], ["La", 0.7005, 0.7626, 0.808], ["La", 0.6406, 0.9333, 0.712], ["La", 0.4976, 0.0369, 0.9373], ["O", 0.8345, 0.326, 0.539], ["O", 0.9865, 0.3046, 0.9625], ["La", 0.6246, 0.4103, 0.6651], ["O", 0.2607, 0.7987, 0.4768], ["O", 0.5195, 0.0123, 0.4766], ["O", 0.4106, 0.1248, 0.8795], ["La", 0.8269, 0.2737, 0.9242], ["O", 0.9007, 0.8625, 0.8604], ["O", 0.7968, 0.045, 0.5254], ["La", 0.8505, 0.4056, 0.735], ["La", 0.1491, 0.9319, 0.5288], ["Sc", 0.9072, 0.1674, 0.556], ["O", 0.4676, 0.7939, 0.9497], ["Sc", 0.8965, 0.2628, 0.6452], ["La", 0.4923, 0.6101, 0.7284], ["O", 0.3522, 0.4481, 0.5526], ["O", 0.0373, 0.1578, 0.6563], ["O", 0.0438, 0.5735, 0.8781], ["O", 0.8164, 0.4888, 0.9418], ["O", 0.2687, 0.3121, 0.6334], ["La", 0.6925, 0.6342, 0.5724], ["Sc", 0.2842, 0.2329, 0.8403], ["O", 0.8406, 0.5656, 0.5345], ["O", 0.7431, 0.5511, 0.6966], ["La", 0.3112, 0.9519, 0.7412], ["O", 0.2327, 0.3692, 0.7214], ["O", 0.055, 0.5283, 0.7614], ["O", 0.7156, 0.9575, 0.9459], ["O", 0.9848, 0.9585, 0.4795]]}, "structure_after_r2scan": {"lattice_angstrom": [[11.347, 0.0, 0.0], [0.0, 11.347, 0.0], [0.0, 0.0, 33.248]], "sites_fractional": [["Al", 0.0225, 0.0207, 0.4353], ["Ga", 0.2368, 0.2107, 0.4251], ["Al", 0.999, 0.5123, 0.4234], ["Ga", 0.2003, 0.7274, 0.4298], ["Al", 0.5297, 0.0304, 0.4222], ["Ga", 0.7351, 0.2469, 0.4137], ["Al", 0.5021, 0.5239, 0.4259], ["Ga", 0.7304, 0.7018, 0.4318], ["As", 0.126, 0.3691, 0.3877], ["As", 0.3742, 0.1143, 0.3809], ["As", 0.1077, 0.8743, 0.3864], ["As", 0.3635, 0.6383, 0.3854], ["As", 0.6074, 0.3828, 0.3805], ["As", 0.8895, 0.1261, 0.3856], ["As", 0.6223, 0.8567, 0.3902], ["As", 0.8666, 0.6216, 0.3809], ["Al", 0.0031, 0.2515, 0.3413], ["Ga", 0.2427, 0.9884, 0.3415], ["Al", 0.9947, 0.7496, 0.3409], ["Ga", 0.25, 0.4987, 0.3431], ["Al", 0.494, 0.2468, 0.3395], ["Ga", 0.7532, 0.9958, 0.3452], ["Al", 0.4963, 0.7501, 0.3419], ["Ga", 0.7449, 0.496, 0.3393], ["As", 0.1246, 0.125, 0.2986], ["As", 0.3754, 0.375, 0.2986], ["As", 0.1246, 0.625, 0.2986], ["As", 0.3754, 0.875, 0.2986], ["As", 0.6246, 0.125, 0.2986], ["As", 0.8754, 0.375, 0.2986], ["As", 0.6246, 0.625, 0.2986], ["As", 0.8754, 0.875, 0.2986], ["Al", 0.0, 0.0, 0.256], ["Ga", 0.25, 0.25, 0.256], ["Al", 0.0, 0.5, 0.256], ["Ga", 0.25, 0.75, 0.256], ["Al", 0.5, 0.0, 0.256], ["Ga", 0.75, 0.25, 0.256], ["Al", 0.5, 0.5, 0.256], ["Ga", 0.75, 0.75, 0.256], ["As", 0.1246, 0.375, 0.2133], ["As", 0.3754, 0.125, 0.2133], ["As", 0.1246, 0.875, 0.2133], ["As", 0.3754, 0.625, 0.2133], ["As", 0.6246, 0.375, 0.2133], ["As", 0.8754, 0.125, 0.2133], ["As", 0.6246, 0.875, 0.2133], ["As", 0.8754, 0.625, 0.2133], ["Al", 0.0, 0.25, 0.1706], ["Ga", 0.25, 0.0, 0.1706], ["Al", 0.0, 0.75, 0.1706], ["Ga", 0.25, 0.5, 0.1706], ["Al", 0.5, 0.25, 0.1706], ["Ga", 0.75, 0.0, 0.1706], ["Al", 0.5, 0.75, 0.1706], ["Ga", 0.75, 0.5, 0.1706], ["As", 0.1246, 0.125, 0.128], ["As", 0.3754, 0.375, 0.128], ["As", 0.1246, 0.625, 0.128], ["As", 0.3754, 0.875, 0.128], ["As", 0.6246, 0.125, 0.128], ["As", 0.8754, 0.375, 0.128], ["As", 0.6246, 0.625, 0.128], ["As", 0.8754, 0.875, 0.128], ["Al", 0.0019, 0.9956, 0.0833], ["Ga", 0.2551, 0.2491, 0.0869], ["Al", 0.9975, 0.5012, 0.0854], ["Ga", 0.2524, 0.7508, 0.0852], ["Al", 0.5034, 0.9951, 0.086], ["Ga", 0.7513, 0.2501, 0.0837], ["Al", 0.5039, 0.4974, 0.0845], ["Ga", 0.7519, 0.7514, 0.0852], ["As", 0.135, 0.3821, 0.0464], ["As", 0.3885, 0.1288, 0.0454], ["As", 0.1321, 0.8715, 0.0399], ["As", 0.3893, 0.634, 0.0437], ["As", 0.6354, 0.3854, 0.039], ["As", 0.8726, 0.1187, 0.0403], ["As", 0.6249, 0.8723, 0.0413], ["As", 0.8766, 0.6294, 0.042], ["Al", 0.0355, 0.2289, 0.0095], ["Ga", 0.2517, 0.0221, 0.0033], ["Al", 0.0215, 0.7245, 0.9979], ["Ga", 0.2508, 0.5231, 0.0051], ["Al", 0.5285, 0.2357, 0.0025], ["Ga", 0.7264, 0.0082, 0.996], ["Al", 0.528, 0.7324, 0.9957], ["Ga", 0.7402, 0.5358, 0.9941], ["O", 0.3581, 0.6935, 0.8872], ["O", 0.3375, 0.3857, 0.8056], ["O", 0.4962, 0.5905, 0.6198], ["La", 0.9295, 0.4466, 0.8337], ["La", 0.0676, 0.9867, 0.6371], ["O", 0.6193, 0.6274, 0.9723], ["O", 0.0626, 0.5374, 0.5407], ["O", 0.9252, 0.2486, 0.7573], ["O", 0.5016, 0.4664, 0.8934], ["O", 0.1593, 0.861, 0.8795], ["Sc", 0.0328, 0.9414, 0.845], ["La", 0.3728, 0.1606, 0.5208], ["O", 0.0968, 0.6088, 0.4502], ["O", 0.3983, 0.5015, 0.4641], ["Sc", 0.0947, 0.6712, 0.5822], ["La", 0.9864, 0.7151, 0.7697], ["Sc", 0.3545, 0.4859, 0.6048], ["O", 0.9727, 0.3064, 0.5965], ["Sc", 0.6625, 0.1336, 0.4911], ["O", 0.8157, 0.7469, 0.4766], ["O", 0.7529, 0.4346, 0.6107], ["O", 0.7445, 0.8293, 0.5657], ["O", 0.9025, 0.1011, 0.9137], ["O", 0.3367, 0.9646, 0.5339], ["Sc", 0.6482, 0.3176, 0.5746], ["Sc", 0.1758, 0.4496, 0.7765], ["La", 0.2094, 0.4314, 0.4965], ["O", 0.9144, 0.0664, 0.8166], ["O", 0.2074, 0.2723, 0.5425], ["O", 0.9753, 0.5947, 0.6168], ["Sc", 0.7846, 0.9898, 0.8939], ["Sc", 0.4792, 0.5422, 0.5138], ["Sc", 0.9572, 0.6314, 0.5003], ["O", 0.7598, 0.1799, 0.6029], ["Sc", 0.7598, 0.4379, 0.4955], ["La", 0.5482, 0.4221, 0.8257], ["O", 0.9697, 0.776, 0.953], ["La", 0.856, 0.6917, 0.9049], ["O", 0.4456, 0.7935, 0.698], ["O", 0.2345, 0.6225, 0.7723], ["O", 0.8002, 0.7803, 0.745], ["La", 0.7522, 0.1578, 0.7888], ["O", 0.1329, 0.1256, 0.9911], ["O", 0.6364, 0.0589, 0.8696], ["Sc", 0.8498, 0.8758, 0.5159], ["O", 0.1163, 0.109, 0.7413], ["O", 0.2183, 0.1114, 0.6172], ["Sc", 0.0488, 0.1603, 0.7957], ["O", 0.1075, 0.3237, 0.8137], ["O", 0.6346, 0.1407, 0.9809], ["O", 0.1347, 0.626, 0.9827], ["O", 0.1596, 0.838, 0.5933], ["O", 0.2931, 0.4702, 0.9549], ["O", 0.6486, 0.7061, 0.8795], ["O", 0.2335, 0.6163, 0.6212], ["La", 0.1033, 0.1368, 0.9192], ["O", 0.1299, 0.1025, 0.8492], ["O", 0.1417, 0.1041, 0.4513], ["O", 0.7275, 0.3046, 0.6913], ["La", 0.2668, 0.7532, 0.8298], ["La", 0.3873, 0.2731, 0.7463], ["O", 0.4524, 0.2508, 0.9574], ["Sc", 0.1421, 0.2576, 0.5963], ["O", 0.7457, 0.3717, 0.8058], ["La", 0.6676, 0.9924, 0.5962], ["O", 0.5477, 0.231, 0.7902], ["O", 0.6552, 0.111, 0.4279], ["O", 0.958, 0.3901, 0.6836], ["La", 0.4298, 0.8406, 0.4922], ["O", 0.9119, 0.4801, 0.4653], ["La", 0.3919, 0.1625, 0.6422], ["O", 0.7226, 0.9121, 0.658], ["O", 0.108, 0.8695, 0.7958], ["O", 0.4834, 0.9843, 0.6286], ["O", 0.2966, 0.9929, 0.9498], ["O", 0.5162, 0.7034, 0.5332], ["O", 0.3098, 0.1332, 0.7931], ["O", 0.317, 0.2722, 0.4681], ["La", 0.4812, 0.0516, 0.8189], ["O", 0.4183, 0.0948, 0.7083], ["O", 0.6241, 0.5852, 0.4531], ["Sc", 0.3786, 0.3582, 0.9185], ["La", 0.342, 0.8105, 0.6336], ["Sc", 0.5172, 0.6453, 0.9114], ["La", 0.2467, 0.7877, 0.9368], ["La", 0.1043, 0.5277, 0.6737], ["O", 0.3881, 0.867, 0.7905], ["O", 0.6131, 0.4549, 0.5354], ["O", 0.6335, 0.9903, 0.7728], ["O", 0.5002, 0.327, 0.6123], ["O", 0.2104, 0.3125, 0.898], ["O", 0.5714, 0.1852, 0.5402], ["Sc", 0.9092, 0.464, 0.5774], ["La", 0.0816, 0.459, 0.9303], ["O", 0.5531, 0.6109, 0.7944], ["O", 0.0128, 0.0595, 0.571], ["O", 0.7238, 0.287, 0.4678], ["O", 0.9347, 0.3403, 0.8898], ["O", 0.2194, 0.9096, 0.6755], ["Sc", 0.0446, 0.2457, 0.7118], ["La", 0.8244, 0.7377, 0.6791], ["O", 0.8439, 0.6374, 0.8174], ["O", 0.4589, 0.4513, 0.7178], ["O", 0.0114, 0.6949, 0.7003], ["O", 0.9941, 0.7741, 0.5358], ["La", 0.6925, 0.759, 0.8103], ["La", 0.5746, 0.9469, 0.7063], ["La", 0.4972, 0.0626, 0.9283], ["O", 0.8175, 0.3287, 0.5388], ["O", 0.996, 0.2919, 0.9641], ["La", 0.5944, 0.4514, 0.6646], ["O", 0.2426, 0.7949, 0.4782], ["O", 0.5042, 0.0289, 0.4751], ["O", 0.4081, 0.1913, 0.8756], ["La", 0.8122, 0.2832, 0.936], ["O", 0.875, 0.8637, 0.8641], ["O", 0.7784, 0.0486, 0.5262], ["La", 0.8201, 0.4353, 0.7377], ["La", 0.1323, 0.9353, 0.527], ["Sc", 0.8839, 0.1741, 0.559], ["O", 0.4527, 0.7801, 0.9536], ["Sc", 0.8517, 0.2801, 0.6483], ["La", 0.4255, 0.6372, 0.7434], ["O", 0.3403, 0.4967, 0.5457], ["O", 0.9751, 0.1566, 0.665], ["O", 0.0193, 0.5794, 0.8806], ["O", 0.8235, 0.4922, 0.9491], ["O", 0.2429, 0.3633, 0.6297], ["La", 0.668, 0.6443, 0.5755], ["Sc", 0.2609, 0.2456, 0.8409], ["O", 0.8245, 0.569, 0.5361], ["O", 0.7252, 0.574, 0.6956], ["La", 0.254, 0.9626, 0.7432], ["O", 0.1871, 0.3651, 0.7243], ["O", 0.0076, 0.5088, 0.7661], ["O", 0.7077, 0.9466, 0.945], ["O", 0.9696, 0.9577, 0.479]]}, "definitions": "The barrier for holes is the channel's valence edge less the insulator's, and that for electrons is the insulator's conduction edge less the channel's. By our own rule, the glass's valence edge passes over one filled level for every 20 anions, which in oxides usually puts it 0.2 to 0.7 eV under the highest, and with nitrogen can put it further. Its conduction edge passes over up to as many empty levels that are spread over fewer than ten atoms.", "run_times": ["r²SCAN and HSE06 on the channel's crystal in our DFT code (8 atoms): 41 s on 16 vCPUs (AMD EPYC).", "melt, quench and vibrations of the glass with PET-MAD, 6 runs (100 atoms): 939 to 1,345 s each on 4 vCPUs (Intel Xeon).", "r²SCAN relaxation of the glass in our DFT code, 6 runs (100 atoms): 107 to 653 s each on 16 vCPUs (AMD EPYC, Intel Xeon).", "levels of the glass in our DFT code, once with HSE06 and twice with dielectric-dependent PBE0, 6 runs (100 atoms): 253 to 316 s each on 16 vCPUs (AMD EPYC).", "melt and quench of the insulator on the channel with PET-MAD, 10 runs (225 atoms): 417 to 1,212 s each on 16 vCPUs (AMD EPYC, Intel Xeon).", "r²SCAN relaxation of the stack in our DFT code, 10 runs (225 atoms): 354 to 557 s each on 16 vCPUs (AMD EPYC, Intel Xeon)."]}